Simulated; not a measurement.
{"formula": "Fe7Al3H2", "space_group": "Cmmm", "property": "plasma frequency and Fermi velocity", "method": {"name": "r²SCAN", "program": "The DFT code and BoltzTraP2 26.3.1", "known_error": "In our tests on 28 metals, its plasma frequencies missed the measured ones by 13% in the median and were mostly too high, most of all in the magnets Fe and FeSn, at 1.7 and 2.6 times the measured."}, "notes": ["BoltzTraP2 interpolated the bands from 702 irreducible k-points. The sums over the Fermi surface are at 300 K, without spin–orbit coupling. The plasma frequency is Drude's, unscreened. All electrons are taken to have one mean free path λ, which isn't calculated. Correlations that make electrons heavier are left out.", "These are the figures of the magnetic order that is given, and can change much with that order.", "The remaining notes are on the crystal's structure and ground state.", "r²SCAN can give a metal moments that are too large, or that the real one lacks, and can choose the wrong order."], "values": {"plasma_frequency_eV": 4.36, "rms_fermi_velocity_1e5_m_per_s": 4.1, "resistivity_times_mean_free_path_1e-16_ohm_m2": 13.4, "lowest_plasma_frequency_eV": 4.0, "highest_plasma_frequency_eV": 4.57, "resistivity_times_mean_free_path_along_best_axis_1e-16_ohm_m2": 12.3, "resistivity_times_mean_free_path_along_worst_axis_1e-16_ohm_m2": 15.8, "spin_polarisation_of_current_percent": 71}, "structure": {"cell": {"a": 3.68, "b": 18.623, "c": 3.717}, "sites": [["Fe", "2a", 0, 0, 0], ["Fe", "4i", 0, 0.2023, 0], ["Fe", "4i", 0, 0.4006, 0], ["Fe", "4j", 0, 0.0991, 0.5], ["Al", "2c", 0.5, 0, 0.5], ["Al", "4j", 0, 0.3026, 0.5], ["H", "4i", 0, 0.1004, 0]], "relaxed_in": "r²SCAN", "starting_structure": "a calculated one, made by putting other elements into a structure from the Materials Project or the Crystallography Open Database and relaxing it with the learned potential PET-OMat"}, "ground_state": {"method": "r²SCAN", "program": "dft", "energy_above_hull_meV_per_atom": 43, "magnetic_order": "ferromagnetic"}, "notes_on_the_results": {"notes": ["The plasma frequency is 4.57 eV along a, 4.48 along c and 4.00 along b, with a root mean square of 4.36.", "The resistivity times λ is 12.3 × 10⁻¹⁶ Ω m² along a, 12.5 along c and 15.8 along b, with a harmonic mean of 13.4.", "The mean plasma frequency is 4.03 eV for the majority spin and 1.66 eV for the minority spin, which add in squares. In these sums the two spins have 0.16 and 0.30 states per eV and atom, with root-mean-square velocities of 6.47 and 1.93 × 10⁵ m/s. With one relaxation time, the current's spin polarisation is 71%, in favour of the majority spin."]}, "run_times": {"this_property": ["r²SCAN single point with band energies, 6 runs (12 atoms, 720 k-points, spin-polarised): from 13 s (bands at 351 k-points) to 44 s (bands at 320 k-points) on 16 vCPUs, summing to 3.0 min.", "BoltzTraP2, band interpolation and Boltzmann transport, 3 runs (12 atoms): from 10 s (13 bands, 108 irreducible k-points) to 12 s (14 bands, 702 irreducible k-points) on 4 vCPUs (AMD EPYC), summing to 34 s.", "Together these used 50 vCPU-minutes."]}}